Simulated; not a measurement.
{"formula": "As2O3", "space_group": "P2_1/c", "property": "relaxed structure and ground state", "method": {"name": "revPBE+D3", "program": "dft", "in_general": "The crystal is relaxed with density functional theory in a plane-wave PAW code, using revPBE+D3, with spin. That is revPBE, a GGA functional, with the D3(BJ) correction for dispersion forces. DFT starts from a learned potential's guess (PET-MAD or PET-OMat) where that lies near the starting structure, and from the starting structure too where the guess goes far. A few collinear magnetic orders are tried wherever a moment survives, and the relaxation keeps the starting symmetry unless such an order lowers it. All this is at 0 K, for perfectly ordered crystals, without zero-point energy, spin–orbit coupling or a Hubbard U."}, "values": {"volume_Å3_per_atom": 15.4, "density_g_per_cm3": 4.27, "formation_energy_eV_per_atom": -1.083, "band_gap_eV": 3.81, "least_direct_gap_eV": 3.88, "magnetic_order": "none"}, "structure": {"cell": {"a": 4.527, "b": 12.749, "c": 6.734, "beta": 127.6}, "sites": [["As", "4e", 0.1403, 0.1478, 0.1356], ["As", "4e", 0.2713, 0.0955, 0.7292], ["O", "4e", 0.0255, 0.5964, 0.6732], ["O", "4e", 0.1227, 0.2154, 0.5497], ["O", "4e", 0.3319, 0.6381, 0.4584]], "relaxed_in": "revPBE+D3", "starting_structure": "a measured one from the Crystallography Open Database", "before_relaxation": {"space_group": "P2_1/c", "cell": {"a": 4.53, "b": 12.99, "c": 6.698, "beta": 128.56}, "sites": [["As", "4e", 0.1459, 0.1496, 0.1416], ["As", "4e", 0.2846, 0.1017, 0.7423], ["O", "4e", 0.01, 0.6025, 0.6613], ["O", "4e", 0.1271, 0.219, 0.5647], ["O", "4e", 0.3156, 0.6381, 0.4608]]}}, "measured": ["Measured at an unlisted temperature: a = 4.530 Å, b = 12.990 Å, c = 6.698 Å and β = 128.56° (Pertlik, Monatshefte für Chemie - Chemical Monthly, 1978; COD 9009693). The relaxed volume is 0.1% smaller. In the measured cell, the relaxed fractional coordinates put every atom within 0.11 Å of its measured place."], "notes_on_the_results": {"notes": ["Relaxed As₂O₃: space group P2_1/c, 20 atoms in the primitive cell, 15.40 Å³ per atom, 4.27 g/cm³", "Neighbours: As1 has 3 O (1 at 1.82, 1 at 1.83 and 1 at 1.85 Å) [AsO₃ trigonal pyramid]. As2 has 3 O (1 at 1.80, 1 at 1.82 and 1 at 1.83 Å) [AsO₃ trigonal pyramid]. O1 has 2 As at 1.82 and 1.85 Å (122° apart). O2 has 2 As at 1.80 and 1.82 Å (132° apart). O3 has 2 As at 1.83 Å (123° apart).", "The strongest bonds, judged by their lengths, form layers, and the shortest contact between those is As–O at 3.19 Å.", "Formation energy: −1.083 eV per atom, from grey As (space group R-3m) and O₂ molecules.", "Magnetism: no moments survive from a start with parallel spins.", "Band gap (revPBE+D3): 3.81 eV, indirect, from a point near k = (0.1, 0.17, 0.02) to a point near k = (0.38, 0, −0.62). The least direct gap is 3.88 eV, at a point near k = (0.33, 0, −0.59). Here k is in the reciprocal axes of the conventional cell."]}, "run_times": {"this_calculation": ["revPBE+D3 single point (20 atoms, 30 k-points, spin-polarised): 23 s on 4 vCPUs (AMD EPYC).", "revPBE+D3 relaxation (20 atoms, 30 k-points, 16 steps): 2.1 min on 4 vCPUs (AMD EPYC).", "revPBE+D3 relaxation (20 atoms, 120 k-points, 2 steps): 9 s on 16 vCPUs (AMD EPYC).", "revPBE+D3 single point with band energies (20 atoms, 30 k-points, bands at 83 k-points): 8 s on 16 vCPUs (AMD EPYC).", "revPBE+D3 single point with band energies, 2 runs (20 atoms, 30 k-points): 14 s (bands at 40 k-points) and 55 s (bands at 45 k-points) on 4 vCPUs.", "s-dftd3, D3 dispersion energies at several volumes (20 atoms): 1 s on 4 vCPUs (AMD EPYC).", "Together these used 19 vCPU-minutes."]}}